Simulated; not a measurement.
{"formula": "NdGaO3", "space_group": "Pnma", "property": "the elastic constants, and the bulk, shear and Young's moduli, in a hybrid", "method": {"name": "small strains in a hybrid, starting from the crystal as relaxed in r²SCAN0", "program": "dft", "run_in": "r²SCAN0", "as_run": ["The DFT code strained the relaxed crystal in r²SCAN0. Its stresses are corrected for a coarse k-mesh by runs of r²SCAN."], "in_general": "The crystal is strained slightly along each independent direction, in the hybrid that relaxed it and its own magnetic order. Each cell's atoms are relaxed on a coarse k-mesh, and r²SCAN's change of stress on a fine one corrects for that, except in a magnetic or correlated insulator, or where a strain nearly closes r²SCAN's gap. The moduli are Hill's means at 0 K. The DFT code relaxes the crystal and each strained cell's atoms, and gives the stresses. Our own scripts combine them and fit the constants.", "caveats": ["Our PAW files hold the 4f electrons of Nd in the core, as those of a trivalent ion, so its 4f moments and levels are left out unless a method treats that shell by name."]}, "notes": ["The DFT code strained the relaxed crystal in r²SCAN0. Its stresses are corrected for a coarse k-mesh by runs of r²SCAN."], "values": {"bulk_modulus_in_GPa": 202, "shear_modulus_in_GPa": 99, "Young's_modulus_in_GPa": 255}, "structure": {"cell": {"a": 5.477, "b": 7.668, "c": 5.403}, "sites": [["Nd", "4c", 0.0429, 0.25, 0.4899], ["Ga", "4a", 0, 0, 0], ["O", "4c", 0.4831, 0.25, 0.5779], ["O", "8d", 0.2127, 0.5417, 0.7133]], "relaxed_in": "r²SCAN0", "starting_structure": "a measured one from the Crystallography Open Database"}, "notes_on_the_results": {"notes": ["Elastic constants in GPa (atoms relaxed under strains of about 1%, x along a and y in the plane of a and b): C₁₁ = 274, C₁₂ = 135, C₁₃ = 143, C₂₂ = 325, C₂₃ = 162, C₃₃ = 355, C₄₄ = 117, C₅₅ = 86.7, C₆₆ = 128.", "A polycrystal, by Hill's mean: bulk modulus 202 GPa, shear modulus 98.8 GPa, Young's modulus 255 GPa, Poisson's ratio 0.29.", "Held at r²SCAN0's lattice and not its own, and with its atoms relaxed, r²SCAN gives a bulk modulus of 203 GPa and a shear modulus of 94.2 GPa."]}, "run_times": {"this_calculation": ["r²SCAN relaxation in a fixed cell for the elastic constants, 7 runs (20 atoms, 90 k-points): from 8 s (3 steps) to 36 s (4 steps) on 16 vCPUs, summing to 2.3 min.", "r²SCAN0 relaxation in a fixed cell for the elastic constants, 6 runs (20 atoms, 18 k-points): from 2.4 min (4 steps) to 3.8 min (3 steps) on 16 vCPUs, summing to 19 min.", "r²SCAN single point for the elastic constants, 12 runs (20 atoms): from 8 s (18 k-points) to 24 s (90 k-points) on 4 vCPUs, summing to 3.1 min.", "Together these used 5.9 vCPU-hours."]}}